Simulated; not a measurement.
{"fragment": "NH3", "formula": "H3N", "covered_by": "(MeCp)*, 3 in the cell, or 1.9 a nm²", "abbreviations": {"MeCp": "methylcyclopentadienyl, C6H7"}, "face": "Ru(0001)", "about": "Part of a network of reactions for the thermal atomic layer deposition of Ru on itself. The slab was cut from the crystal at rev-vdW-DF2's lattice (a = 2.711, c = 4.276 Å), and is 6.4 Å thick, with its lowest 50% of atoms held. In rev-vdW-DF2's tests of this slab with Cl, CO and an adatom, a finer k-mesh than the energies' moved an energy of adsorption by up to 0.01 eV (0.5%), a wider cell (where the site was the same) by 0.01 eV (0.6%), and more held layers by 0.07 eV (3.3%), where the percentages are of those energies' mean size.", "method": "Plane-wave PAW DFT in our DFT code. rev-vdW-DF2 made the structures and vibrations, from starts that learned potentials proposed, and r²SCAN+rVV10, optB88-vdW and RPBE are single points on those structures. optB88-vdW is close kin to rev-vdW-DF2, so their agreement shows little. RPBE has no dispersion, so it binds large fragments too weakly, to the slab and to each other. A star marks what is adsorbed. Energies are electronic, with no zero-point energy unless they say so. PET-MAD ran with D3 dispersion. The slab is Ru100, with its lowest 50 atoms held, in a cell of 1.59 nm² by 22.5 Å, with a dipole correction. Its k-mesh is 2×2 shifted for structures and 3×3 shifted for energies, which are extrapolated from a Gaussian smearing of 0.2 eV. Each energy had a search for lower electronic states. rev-vdW-DF2's also tested for a magnet, and the other methods have spin only where it found one. In a bond or a structure the slab's atoms are marked (s) and the layer's (l), and z is from the slab's highest atom under the layer alone. Atoms count as bonded within 1.22 times the sum of their covalent radii plus 0.1 Å, and hollows of different stacking aren't told apart. Wavenumbers are with the slab held still, so by the reduced mass the stretch of a bond to one of its atoms is too low, by up to about half where that atom is much the lighter. The layer is held still too, so the stretch of a heavy atom's bond to one of its light atoms can be several times too low. The layer's copies are spectators, and whatever the equation names is added to them. Every structure has that same count, which stay whole on the slab but are arranged anew, and its energy is taken against the layer alone, as its own search arranged it, which needn't be the lowest way. What is added can squeeze the spectators into the rest of a small cell, which can cost more than on a wide face at this coverage. Only a metal atom that is added, bare or in a complex, may bond to spectators, and not if one of its ligands is their like. Any other bond to one counts as another species, and so as another step. Whether such a layer would form, or last at a process's temperature, isn't tested here.", "the_layer_alone_in_rev-vdW-DF2": {"copies_by_their_bonds": {"C to 1 Ru (×5)": 2, "C to 1 Ru (×4); C to 2 Ru": 1}}, "known_errors": ["Against 9 binding energies of H, O and small molecules on Ru, Rh and Ir, derived from measurements, the mean absolute error was 0.33 eV (29% of the mean size) in rev-vdW-DF2, 0.49 (43%) in r²SCAN+rVV10, 0.33 (29%) in optB88-vdW and 0.29 (25%) in RPBE. In rev-vdW-DF2, all of them were too strong. RPBE's error is mostly that of NH₃ and two alkanes, which it binds too weakly or not at all. In rev-vdW-DF2, 7 differences between them of over 0.2 eV (0.61 on average) were 25% off, and 100% had the right sign. So rev-vdW-DF2 missed our pass mark (0.2 eV and 25%, with differences under 50% off and 85% right in sign). Trends between faces are barely tested. No measured case had a halogen, a precursor or a large ligand, or was on Mo or a compound.", "That check is of clean faces. Among spectators only two values were checked, water's binding among O on Ru and CO's barrier to burning among O on Rh (with 0.44 of a layer, against the measured 0.5), and the mean absolute error was 0.18 eV (20% of the mean size) in rev-vdW-DF2, 0.33 (37%) in r²SCAN+rVV10, 0.18 (21%) in optB88-vdW and 0.27 (30%) in RPBE. These are too few for a pass.", "A lower arrangement may exist. A fragment that is no step's reactant has seldom had such a start.", "Of 161 random states and tops on covered faces, a search twice as long from another seed found one lower by over 0.1 eV for 29 (18%), by 1.12 eV at most, and only a higher one for 25. It found one for 1 of the 2 that had none.", "In 14 random cases with no spin in the narrower cells, VASP's r²SCAN+rVV10 gave the saddles' heights over their two ends within 0.008 eV of this program's on average (1.0% of their mean size), and 0.04 eV at worst."], "search": "The learned potential PET-MAD relaxed 69 starts, and then 32 changes to the lowest. Another learned potential relaxed the lowest again. DFT relaxed 4 of the proposed structures.", "reaction": "NH3(g) → NH3*", "its_energy_eV": {"covered": {"rev-vdW-DF2": -0.84, "r²SCAN+rVV10": -0.92, "optB88-vdW": -0.85, "RPBE": -0.28, "range": "0.64 eV, 89% of their mean size (0.08 eV without RPBE)", "signs": "agree"}, "clean": {"rev-vdW-DF2": -1.19, "r²SCAN+rVV10": -1.3, "optB88-vdW": -1.17, "RPBE": -0.64}}, "rise_from_the_clean_face_eV": {"rev-vdW-DF2": 0.34, "r²SCAN+rVV10": 0.38, "optB88-vdW": 0.32, "RPBE": 0.36, "range": "0.06 eV, 17% of their mean size (0.06 eV without RPBE)", "signs": "agree"}, "in_rev-vdW-DF2": {"bonded": "N to 1 Ru", "bonded_on_the_clean_face": "N to 1 Ru", "bonds_to_the_slab_Å": {"N1–Ru(s)": [2.21]}, "own_bonds_Å": {"N1–H2": 1.03, "N1–H3": 1.02, "N1–H4": 1.02}, "bader_charge_e": 0.09, "bader_charges_e": {"N1": -1.02, "H2": 0.37, "H3": 0.37, "H4": 0.37}, "work_function_eV": {"the_layer_alone": 3.84, "with_it": 3.54}, "wavenumbers_cm-1": "70 113 121 332 555 562 1099 1560 1568 3289 3414 3424", "to_the_nearest_spectators_Å": ["H4–H(l) 2.73", "H3–H(l) 2.79", "H4–H(l) 4.18"], "structure_Å": "N1 0.00 0.00 2.15; H2 0.16 0.97 2.46; H3 -0.90 -0.32 2.52; H4 0.75 -0.60 2.50; Ru(s) -0.04 -0.05 -0.06; H(l) 1.91 -3.05 2.81; H(l) -1.00 -3.11 2.61; H(l) 4.49 1.28 2.43"}, "notes": ["Some of the clean face's values are from a cell of another width."], "run_times": ["a search for a fragment's layers with the learned potential PET-MAD (217 atoms): 6,153 s on 16 vCPUs (AMD EPYC).", "anneals by molecular dynamics, and relaxations with a learned potential, and not DFT (139 atoms): 61 s on one shared H100.", "relaxations with a learned potential, and not DFT, 2 runs (139 to 143 atoms): 1 to 2 s each on one shared H100.", "rev-vdW-DF2 relaxation of a slab in our DFT code, 8 runs (139 to 143 atoms): 289 to 1,076 s each on 16 vCPUs (AMD EPYC, Intel Xeon).", "rev-vdW-DF2 single point on a slab in our DFT code, with a search for lower electronic states, 4 runs (139 to 143 atoms): 71 to 2,143 s each on 16 vCPUs (AMD EPYC, Intel Xeon).", "a search for a fragment's poses with the learned potential PET-MAD (104 atoms): 155 s on 16 vCPUs (Intel Xeon).", "a search for a fragment's poses among spectators with the learned potential PET-MAD (143 atoms): 385 s on 16 vCPUs (AMD EPYC).", "r²SCAN+rVV10 single point on a slab in our DFT code, with a search for lower electronic states, 2 runs (139 to 143 atoms): 348 to 377 s each on 16 vCPUs (AMD EPYC).", "optB88-vdW single point on a slab in our DFT code, with a search for lower electronic states, 2 runs (139 to 143 atoms): 130 to 137 s each on 16 vCPUs (AMD EPYC, Intel Xeon).", "RPBE single point on a slab in our DFT code, with a search for lower electronic states, 2 runs (139 to 143 atoms): 64 to 101 s each on 16 vCPUs (AMD EPYC).", "rev-vdW-DF2 force constants of an adsorbate by finite differences in our DFT code (143 atoms): 685 s on 16 vCPUs (AMD EPYC)."]}